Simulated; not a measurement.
{"formula": "Ba2GeS5", "space_group": "Cm", "property": "piezoelectric response", "method": {"name": "r²SCAN+rVV10, from the Berry phases and stresses of strained cells, the Born charges and the vibrations at Γ, at 0 K, with the response to a field in r²SCAN", "program": "dft", "known_error": "In our tests of r²SCAN on three crystals like wurtzite, d₃₃ was 2 to 20% from the measured one, and a soft crystal's coefficients, or those whose electrons' and atoms' parts largely cancel, can be much further off."}, "notes": ["The coefficients are the independent ones of one domain, in Voigt's notation, with x along a and y in the plane of a and b. e is for a held strain, and d for a free crystal. Both change sign in the inverted crystal.", "The remaining notes are on the crystal's structure and ground state.", "The gap in r²SCAN+rVV10 is typically 20 to 30% too narrow, by our tests."], "caution": "Some of these results are doubtful; see the notes after them.", "structure": {"cell": {"a": 8.3, "b": 10.153, "c": 6.485, "beta": 127.5}, "sites": [["Ba", "4b", 0, 0.2395, 0], ["Ge", "2a", 0.4899, 0, 0.365], ["S", "2a", 0.2433, 0, 0.9458], ["S", "2a", 0.751, 0, 0.079], ["S", "2a", 0.7989, 0, 0.4328], ["S", "4b", 0.4846, 0.1945, 0.5062]], "relaxed_in": "r²SCAN+rVV10", "starting_structure": "a calculated one from the Alexandria database"}, "values": {"largest_longitudinal_e_C_per_m2": 0.52, "largest_longitudinal_d_pC_per_N": 16.4, "largest_shear_d_pC_per_N": 43.3, "size_of_hydrostatic_d_pC_per_N": 5.8, "largest_longitudinal_g_mV_m_per_N": 131, "largest_thickness_coupling_k2_percent": 3.1, "largest_shear_thickness_coupling_k2_percent": null, "largest_clamped_film_e31f_C_per_m2": 0.68, "largest_harvesting_figure_GPa": 4.2, "e_C_per_m2": {"e11": 0.29, "e12": 0.26, "e13": 0.11, "e15": 0.03, "e24": 0.2, "e26": -0.41, "e31": -0.26, "e32": -0.06, "e33": 0.47, "e35": 0.16}, "d_pC_per_N": {"d11": 5.2, "d12": 1.9, "d13": -1.4, "d15": 4.7, "d24": 27.0, "d26": -33.9, "d31": -9.7, "d32": 0.5, "d33": 10.7, "d35": 2.5}, "elastic_constants_GPa": {"C11": 56.0, "C12": 25.2, "C13": 25.5, "C22": 79.5, "C23": 13.7, "C33": 64.4, "C44": 10.2, "C55": 11.6, "C66": 14.0, "C15": -2.3, "C25": -1.5, "C35": 10.1, "C46": 2.3}}, "ground_state": {"method": "r²SCAN+rVV10", "program": "dft", "energy_above_hull_meV_per_atom": 88, "magnetic_order": "none"}, "notes_on_the_results": {"notes": ["The longitudinal e is largest in size along (x, y, z) = (0.23, 0.00, 0.97), at +0.52 C/m². Of that, +0.25 comes from the electrons with the atoms held, and +0.27 from the atoms' shifts, which follow the vibration at 61 cm⁻¹ (73% Ba and 19% S, by kinetic energy).", "A plate's most nearly longitudinal thickness vibration has a coupling k² of up to 3.1%, with the plate's normal along (x, y, z) = (0.15, 0.00, 0.99). Along it, the static permittivity with the cell held is 13.7, and the stiffness against stretching is 69 GPa. A shear thickness vibration's k² is too unsure to count as a result, since a small error in the forces would change it by more than a quarter.", "In a film that its substrate holds in the plane, the transverse coefficient e₃₁,f, which is the charge on its faces for a stretch in the plane, is up to 0.68 C/m² in size, with the film's normal along (x, y, z) = (−0.44, 0.82, 0.38). With that normal, e₃₁,f is −0.68 C/m² for a stretch along (x, y, z) = (0.82, 0.54, −0.22), against −0.08 for one across that. Of the −0.68, +0.15 comes from the electrons with the atoms held, and −0.83 from the atoms' shifts, to which the vibration at 46 cm⁻¹ (83% Ba and 16% S, by kinetic energy) gives −0.43. The harvesting figure e₃₁,f²/ε is up to 4.2 GPa, with the normal along (x, y, z) = (−0.48, 0.81, 0.34), where the film's relative permittivity is 12.4.", "In size, the largest longitudinal d is 16.4 pC/N, along (x, y, z) = (−0.34, 0.80, 0.50). The largest voltage coefficient g of a plate with electrodes on its faces, which is d over the free crystal's permittivity, both along its normal, is 131 mV m/N, along (x, y, z) = (−0.38, 0.80, 0.47). The largest shear coefficient of any cut is 43.3 pC/N in size, with the field along b, and the shear in a plane that contains the field. The hydrostatic coefficient, which is the polarisation that an equal pressure on all sides gives, is 5.8 pC/N in size.", "Those oversensitive figures came out as follows: the shear k² 12.9%."]}, "run_times": {"this_property": ["r²SCAN+rVV10 finite-difference Γ-point phonons with their ground state (8 atoms, 80 k-points): 31 s on 16 vCPUs (AMD EPYC).", "r²SCAN DFPT permittivity and Born charges with their ground state (8 atoms, 80 k-points, further k-points of its own for the field's response): 18 s on 16 vCPUs (AMD EPYC).", "r²SCAN+rVV10 single point with Berry-phase polarisation, 5 runs (8 atoms, 5×5×5 k-mesh): 7 to 8 s each on 4 vCPUs (AMD EPYC), summing to 37 s.", "r²SCAN+rVV10 single point with Berry-phase polarisation, 4 runs (8 atoms, 5×5×5 k-mesh): 4 to 10 s each on 16 vCPUs, summing to 24 s.", "Together these used 22 vCPU-minutes."]}}